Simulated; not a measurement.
{"formula": "La3CuO", "space_group": "Pnma", "property": "optical response and colour of a metal", "method": {"name": "r²SCAN", "program": "dft", "known_error": "In our tests on 21 metals, its reflectance near 633 nm missed the measured one by 4 percentage points in the median, but by 19 to 28 in copper, TiN and AuAl₂, and in an earlier test by 38 in VN."}, "notes": ["The spectrum is that of independent particles, without local fields or spin–orbit coupling. The free electrons' damping isn't calculated, but taken as 0.1 eV. The transitions between bands are smeared by 0.1 eV, and their lifetimes, which would smooth peaks and dips, are left out.", "A reflectance is a flat surface's at normal incidence, and the colour is that of its mirror reflection in daylight. They and ε are means over polarisations. The film is free-standing and has that mean ε, and the sunlight is AM1.5G. The sphere is far smaller than the wavelength, and a value for a range is a mean over photon energy.", "r²SCAN puts the filled d bands of Cu too high, so any transitions from them begin too low, in a true metal by some tenths of an eV. r²SCAN misplaces the f levels of La, so the transitions from or to them are unreliable.", "The lowest plasmon is taken as the first energy at which ε₁ rises through zero with an ε₂ under 2, or under 5 if that zero is sharp. The strongest peak of energy loss can lie far higher."], "values": {"unscreened_plasma_energy_of_free_electrons_eV": 2.07, "least_unscreened_plasma_energy_over_polarisations_eV": 1.89, "polarisation_of_plasmon_and_onset": "along a", "lowest_plasmon_eV": 7.73, "interband_onset_eV": null, "reflectance_percent": {"450 nm": 51, "550 nm": 64, "633 nm": 66, "650 nm": 66}, "permittivity_at_633_nm": {"ε1": -11, "ε2": 17}, "interband_ε2": {"0.5 eV": 63, "0.75 eV": 49, "1 eV": 39, "1.25 eV": 34, "1.5 eV": 29, "2 eV": 16, "3 eV": 5.0, "5 eV": 5.0}, "plasmonic_quality_−ε1/ε2_at_633_nm": 0.65, "colour_CIELAB": {"L*": 84, "a*": -4, "b*": 13, "C*": 13}, "sunlight_absorbed_by_an_opaque_piece_percent": 39, "daylight_through_a_10_nm_film_percent": 34, "width_of_hyperbolic_range_eV": 0.0, "absorption_of_a_small_sphere_in_water_um2_per_um3": {"400 to 700 nm": 31, "700 to 1350 nm": 4.5}, "mean_interband_ε2_from_800_to_2500_nm": 42}, "structure": {"cell": {"a": 7.235, "b": 10.101, "c": 6.687}, "sites": [["La", "4c", 0.0221, 0.25, 0.1258], ["La", "8d", 0.2025, 0.0562, 0.6948], ["Cu", "4c", 0.419, 0.25, 0.9456], ["O", "4a", 0, 0, 0]], "relaxed_in": "r²SCAN", "starting_structure": "a guess, made by putting other elements into another crystal's structure, and relaxing or resizing it with learned potentials"}, "ground_state": {"method": "r²SCAN", "program": "dft", "energy_above_hull_meV_per_atom": 12, "magnetic_order": "none"}, "notes_on_the_results": {"notes": ["The free electrons' plasma energy is 2.07 eV (2.3 along a, 1.9 along b and 2.0 along c). The plasmon is given for light polarised along a, where the crystal conducts best. That polarisation's ε₁ first rises through zero at 0.32 eV, but with an ε₂ of 109 that is too damped to count as a plasmon. The lowest zero that is sharp, or has little loss, is the plasmon at 7.73 eV. By axis, the lowest plasmons are: 7.73 eV (a zero at 0.32 eV is too damped) along a, none under 8 eV (a zero at 0.24 eV is too damped) along b and 7.77 eV (a zero at 0.31 eV is too damped) along c.", "Up to 8 eV, the mean ε₂ of the transitions between bands has a local peak of 7.4 at 3.8 eV. For light polarised along a, the ε₂ of the transitions between bands is already over 1 at 0.3 eV, the lowest energy that is looked at, so no onset is given. A clear window, in which it stays under 1 just above the plasmon, is looked for only where the plasmon lies under 5 eV.", "At 633 nm, depending on the polarisation, it reflects 69% along a, 64% along b and 66% along c, a contrast of 6 points by the unrounded values.", "Between 0.5 and 5 eV, a small sphere of it in water absorbs with its most prominent peak at 2.87 eV, where its cross-section for each volume is 56 μm² per μm³ and ε is −3.3 + 4.8i for the polarisation that absorbs most. By 5 eV that cross-section has risen further, to 81. The sphere's plasmon needs ε₁ near −3.5 and a small ε₂.", "From 0.74 eV to 1.30 eV, ε₁ is negative for one polarisation and positive for another, and that is the widest of several such stretches. But to count as hyperbolic it has to be larger in size than ε₂ in both, and no such range is 0.05 eV wide. Within that stretch it comes nearest at 1.10 eV, where ε is −5.4 + 39i along a, 0.53 + 42i along b and 5.4 + 38i along c."]}, "run_times": {"this_property": ["r²SCAN single point with independent-particle optics (20 atoms, 144 k-points, 279 empty bands): 77 min on 16 vCPUs (AMD EPYC)."]}}